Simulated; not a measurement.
{"formula": "Y6Au5Sn", "space_group": "Cmmm", "property": "plasma frequency and Fermi velocity", "method": {"name": "r²SCAN", "program": "The DFT code and BoltzTraP2 26.3.1", "known_error": "In our tests on 28 metals, its plasma frequencies missed the measured ones by 13% in the median and were mostly too high, most of all in the magnets Fe and FeSn, at 1.7 and 2.6 times the measured."}, "notes": ["BoltzTraP2 interpolated the bands from 2236 irreducible k-points. The sums over the Fermi surface are at 300 K, without spin–orbit coupling. The plasma frequency is Drude's, unscreened. All electrons are taken to have one mean free path λ, which isn't calculated. Correlations that make electrons heavier are left out."], "structure": {"cell": {"a": 5.1, "b": 15.34, "c": 7.268}, "sites": [["Y", "4k", 0, 0, 0.2412], ["Y", "8n", 0, 0.3295, 0.2457], ["Au", "2b", 0.5, 0, 0], ["Au", "4i", 0, 0.1659, 0], ["Au", "4j", 0, 0.1636, 0.5], ["Sn", "2c", 0.5, 0, 0.5]], "relaxed_in": "r²SCAN", "starting_structure": "a calculated one from the Alexandria database"}, "values": {"plasma_frequency_eV": 3.52, "rms_fermi_velocity_1e5_m_per_s": 4.69, "resistivity_times_mean_free_path_1e-16_ohm_m2": 20.1, "lowest_plasma_frequency_eV": 3.09, "highest_plasma_frequency_eV": 3.89, "resistivity_times_mean_free_path_along_best_axis_1e-16_ohm_m2": 16.5, "resistivity_times_mean_free_path_along_worst_axis_1e-16_ohm_m2": 24.6}, "ground_state": {"method": "r²SCAN", "program": "dft", "energy_above_hull_meV_per_atom": 65, "magnetic_order": "none"}, "notes_on_the_results": {"notes": ["The plasma frequency is 3.89 eV along a, 3.53 along b and 3.09 along c, with a root mean square of 3.52. On their own k-mesh, these sums have 0.51 states per eV and atom at the Fermi level.", "The resistivity times λ is 16.5 × 10⁻¹⁶ Ω m² along a, 20.9 along b and 24.6 along c, with a harmonic mean of 20.1."]}, "run_times": {"this_property": ["r²SCAN single point with band energies, 10 runs (12 atoms, 160 k-points): from 11 s (bands at 60 k-points) to 45 s (bands at 1,118 k-points) on 16 vCPUs, summing to 4.5 min.", "BoltzTraP2, band interpolation and Boltzmann transport, 5 runs (12 atoms, 7 bands): from 3 s (60 irreducible k-points) to 26 s (2,236 irreducible k-points) on 4 vCPUs (Intel Xeon), summing to 44 s.", "Together these used 75 vCPU-minutes."]}}